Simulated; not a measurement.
{"material": "amorphous SiO₂/largely crystalline HfO₂ with an oxide layer of Y", "family": "dipole layers between amorphous silica and largely crystalline hafnia", "design": {"dopant": "Y", "codopant": null, "share": 50}, "added_cations_1e14_per_cm2": {"Y": 7.26}, "method": "Learned potentials made this structure. NEP89 quenched the two films, and PET-MAD relaxed them, and then, with every mass set to 25 u, melted the middle of the stack at 5000 K, held it at 3200 K for 4.5 ps, cooled it to 1400 K in 9 ps and then to 100 K, and relaxed it. r²SCAN at 500 eV (PAW, Γ point, dipole correction) then relaxed it for up to 12 steps, towards 0.12 eV/Å. Atoms tagged 0 stayed where the potentials put them, and those tagged 2 moved as one body. The undoped stacks' and crystalline oxides' values were calculated beforehand in the DFT code, with the same PAW files. A threshold shift is the vacuum step of a blank, which is the same stack with a layer of HfO₂, less this stack's.", "check_against_measurements": "This method missed its check: for six elements, differences between mean shifts were 0.32 V off, where 0.25 was allowed and predicting no change gives 0.44. That supports a large change's direction, and not its size. The other quantities are unchecked. Measured with Y alone, in other stacks: −0.14 V for 0.1 nm of its oxide, and −0.22 V for 0.7 nm (Zheng et al., IEEE Transactions on Electron Devices, 2022).", "limits": "There is no silicon channel, gate metal or fixed charge, and the layer was put at the interface by hand. The potentials have no explicit long-range electrostatics. PET-MAD's energies favour large dipoles more than r²SCAN's do, so it probably exaggerates differences between layers. The slab's free faces can set its gap. The melt's height is fixed by an assumed volume for each oxide, which the added thickness mostly repeats.", "note": "This is one small glass. Its step scatters from glass to glass by 0.6 to 1.2 V, depending on the layer, so only the mean of many is a prediction. A state's shares are as the DFT code divides it among the atoms, and another division would give other shares.", "zero_of_the_shifts": "The blank only adds HfO₂ to HfO₂, which should shift nothing, yet its vacuum step lies 0.26 ± 0.05 V from that of the stack with no layer, for an unknown cause. So the zero of these shifts is unsure by about that much, and those from the blank were mostly more negative than the measured ones.", "threshold_shift_of_all_cells_V": {"mean": -0.468, "standard_error": 0.07, "cells": 128, "mean_from_the_stack_with_no_layer": -0.203}, "r2SCAN": {"vacuum_step_hafnia_less_silica_eV": -1.872, "slab_gap_eV": 3.742, "highest_filled_state_shares": {"O": 0.94, "Si": 0.03, "Hf": 0.0, "Y": 0.03}, "lowest_empty_state_shares": {"O": 0.39, "Si": 0.0, "Hf": 0.61, "Y": 0.0}, "threshold_shift_V": 0.28, "largest_force_left_eV_per_angstrom": 0.103, "dopants": {"Y": {"effective_coordination_number": 5.05, "oxygen_bond_angstrom": 2.256, "share_of_its_oxygens_on_Si": 0.35, "share_of_its_oxygens_on_Hf": 0.65}}, "Si_O_Si_bridges": 43, "oxygens_on_one_Si": 10, "O_O_bonds": 0}, "structure_from_the_learned_potentials": {"cell_angstrom": [10.5, 10.5, 29.0], "elements": "O O O Si O Si O Si O O O Si Si O Si O Si O O Si O O O Si Si O O O Si Si O Si O Si O Si O Si O Si O O Si O Si O O O O Si O O O O O O O O O O Si O Si O Si O O O O O Si O O O O O Hf O Hf Hf Hf Hf O O O O Hf O O Hf O O Hf O O Hf O O Hf O O O Hf O O O O Hf O Hf Hf O O O Hf O Hf O Hf O Hf O O Hf O O O O O O O O O O Hf Hf O Hf O Hf O O Hf O Y O O O O O Y O O Y Y Y Y O Y O O Y O O", "tags": "00010110010111000001011011011100011010101001101101001010110000110101000111112111221121212222221222112111212122122211121211122221211211212212211211111111111111111111", "positions_angstrom": [[5.747, 2.725, 7.641], [1.735, 3.892, 5.672], [0.318, 4.396, 7.819], [6.459, 2.84, 9.087], [6.294, 5.914, 7.501], [4.973, 2.529, 11.621], [1.882, 4.049, 9.883], [0.259, 4.372, 6.192], [9.318, 0.576, 5.411], [7.532, 4.833, 11.832], [5.131, 6.697, 5.405], [0.316, 9.114, 11.938], [0.624, 4.935, 9.331], [0.95, 2.491, 11.77], [8.843, 1.992, 6.071], [10.344, 5.91, 5.788], [7.461, 5.685, 8.603], [9.013, 8.357, 6.051], [1.593, 8.544, 7.775], [6.607, 6.194, 11.517], [6.5, 4.325, 5.45], [5.688, 9.295, 9.795], [10.428, 0.191, 12.317], [5.953, 2.95, 6.052], [1.594, 8.049, 9.325], [5.014, 5.864, 11.627], [3.918, 0.04, 8.638], [9.886, 4.71, 10.407], [9.067, 4.318, 11.785], [4.322, 8.975, 8.989], [9.634, 3.344, 5.581], [9.035, 6.769, 6.253], [1.346, 0.962, 8.443], [2.021, 3.669, 11.461], [5.031, 0.943, 11.272], [6.416, 5.857, 5.872], [0.747, 8.962, 10.362], [2.049, 9.017, 6.292], [6.894, 1.313, 9.454], [10.226, 0.905, 8.474], [7.08, 6.484, 9.951], [4.352, 7.884, 7.744], [3.193, 3.701, 6.4], [1.103, 6.505, 9.363], [1.812, 8.534, 14.527], [0.735, 9.336, 5.435], [3.35, 7.942, 14.566], [0.934, 7.231, 15.08], [9.304, 1.963, 7.64], [6.299, 0.181, 10.519], [8.743, 6.346, 7.825], [9.842, 10.011, 7.747], [1.768, 5.032, 12.289], [4.4, 3.028, 5.487], [6.082, 9.535, 16.041], [3.531, 5.275, 6.881], [5.469, 3.308, 10.286], [3.449, 3.038, 11.942], [7.236, 1.981, 5.736], [2.794, 10.474, 6.4], [9.833, 9.723, 6.147], [7.792, 6.409, 5.297], [10.138, 1.58, 11.508], [8.909, 2.61, 11.94], [3.943, 6.858, 6.508], [9.842, 1.15, 9.998], [7.516, 4.09, 8.92], [6.864, 7.369, 12.562], [2.828, 7.73, 5.694], [3.059, 2.506, 7.523], [2.815, 0.906, 7.752], [7.409, 10.311, 11.565], [8.992, 0.14, 19.838], [5.667, 2.437, 19.807], [4.976, 5.217, 16.219], [0.042, 5.011, 18.733], [0.525, 5.566, 23.272], [6.747, 0.032, 18.61], [9.331, 3.806, 17.484], [0.198, 1.244, 19.407], [2.276, 8.231, 22.168], [7.523, 5.567, 23.272], [0.293, 0.127, 17.668], [9.641, 8.176, 12.353], [7.525, 6.819, 21.689], [5.78, 8.258, 19.764], [9.274, 8.23, 22.171], [9.252, 5.537, 16.339], [7.522, 4.095, 21.885], [5.771, 2.979, 22.174], [0.523, 9.345, 21.885], [9.272, 4.419, 23.7], [7.525, 0.314, 23.278], [7.522, 1.568, 21.697], [3.268, 5.372, 14.26], [0.524, 0.314, 23.279], [5.778, 9.667, 23.7], [2.274, 4.417, 23.702], [3.735, 1.596, 19.516], [8.649, 1.752, 17.642], [7.526, 9.348, 21.881], [2.263, 8.093, 19.993], [7.863, 8.97, 19.538], [5.026, 5.362, 18.931], [5.769, 1.611, 23.651], [9.001, 8.781, 15.228], [2.272, 6.859, 23.64], [0.597, 6.74, 19.606], [5.774, 6.862, 23.642], [4.022, 5.567, 23.27], [2.006, 4.109, 18.393], [4.02, 4.093, 21.882], [9.272, 9.666, 23.703], [9.275, 1.609, 23.651], [7.63, 1.84, 19.408], [2.263, 2.895, 20.064], [5.338, 9.306, 17.744], [2.271, 1.607, 23.653], [9.703, 7.435, 16.43], [5.771, 4.421, 23.696], [3.463, 6.412, 15.982], [1.64, 9.834, 15.447], [0.668, 2.67, 17.832], [2.272, 2.976, 22.177], [0.523, 6.818, 21.687], [4.024, 6.819, 21.687], [2.276, 9.665, 23.698], [2.107, 2.816, 14.958], [9.276, 6.86, 23.644], [9.423, 7.889, 20.109], [0.609, 7.706, 17.85], [0.524, 1.567, 21.695], [3.74, 2.976, 17.93], [3.864, 7.784, 17.652], [9.272, 2.979, 22.176], [5.598, 3.911, 17.652], [4.021, 1.568, 21.695], [5.776, 8.231, 22.168], [2.392, 5.648, 19.612], [4.026, 0.314, 23.278], [4.028, 9.347, 21.884], [7.475, 3.826, 18.342], [4.06, 6.851, 19.594], [0.524, 4.094, 21.885], [7.747, 2.771, 14.229], [2.026, 0.401, 19.672], [8.222, 8.349, 17.724], [2.073, 5.214, 16.695], [5.71, 2.833, 13.042], [6.09, 2.928, 15.86], [8.056, 10.388, 16.453], [1.658, 8.702, 12.868], [9.753, 3.116, 15.553], [4.223, 3.436, 14.633], [0.694, 1.423, 15.83], [0.837, 4.714, 14.564], [2.01, 9.407, 18.056], [9.67, 4.658, 13.219], [3.31, 6.658, 12.481], [9.344, 2.761, 20.037], [3.145, 8.231, 9.923], [7.932, 9.088, 13.228], [3.968, 0.149, 18.039], [8.206, 0.796, 14.509]]}, "structure_after_r2SCAN": {"cell_angstrom": [10.5, 10.5, 29.0], "elements": "O O O Si O Si O Si O O O Si Si O Si O Si O O Si O O O Si Si O O O Si Si O Si O Si O Si O Si O Si O O Si O Si O O O O Si O O O O O O O O O O Si O Si O Si O O O O O Si O O O O O Hf O Hf Hf Hf Hf O O O O Hf O O Hf O O Hf O O Hf O O Hf O O O Hf O O O O Hf O Hf Hf O O O Hf O Hf O Hf O Hf O O Hf O O O O O O O O O O Hf Hf O Hf O Hf O O Hf O Y O O O O O Y O O Y Y Y Y O Y O O Y O O", "tags": "00010110010111000001011011011100011010101001101101001010110000110101000111112111221121212222221222112111212122122211121211122221211211212212211211111111111111111111", "positions_angstrom": [[5.747, 2.725, 7.641], [1.735, 3.892, 5.672], [0.318, 4.396, 7.819], [6.493, 2.813, 9.068], [6.294, 5.914, 7.501], [5.015, 2.44, 11.581], [1.91, 3.968, 9.812], [0.259, 4.372, 6.192], [9.318, 0.576, 5.411], [7.56, 4.795, 11.775], [5.131, 6.697, 5.405], [0.286, 9.074, 11.837], [0.672, 4.912, 9.311], [0.97, 2.431, 11.734], [8.843, 1.992, 6.071], [10.344, 5.91, 5.788], [7.461, 5.685, 8.603], [9.013, 8.357, 6.051], [1.593, 8.544, 7.775], [6.644, 6.152, 11.451], [6.5, 4.325, 5.45], [5.73, 9.269, 9.728], [10.462, 0.149, 12.282], [5.953, 2.95, 6.052], [1.614, 8.036, 9.307], [5.069, 5.801, 11.357], [3.918, 0.04, 8.638], [9.923, 4.693, 10.356], [9.1, 4.308, 11.716], [4.333, 8.978, 8.974], [9.634, 3.344, 5.581], [9.035, 6.769, 6.253], [1.346, 0.962, 8.443], [2.073, 3.564, 11.377], [5.086, 0.86, 11.226], [6.416, 5.857, 5.872], [0.716, 8.966, 10.264], [2.049, 9.017, 6.292], [6.945, 1.28, 9.406], [10.226, 0.905, 8.474], [7.192, 6.524, 9.941], [4.352, 7.884, 7.744], [3.193, 3.701, 6.4], [1.19, 6.47, 9.382], [2.011, 8.447, 14.275], [0.735, 9.336, 5.435], [3.547, 7.851, 14.203], [1.198, 7.117, 14.85], [9.304, 1.963, 7.64], [6.358, 0.135, 10.46], [8.743, 6.346, 7.825], [9.842, 10.011, 7.747], [1.829, 4.939, 12.188], [4.4, 3.028, 5.487], [6.441, 9.428, 15.646], [3.531, 5.275, 6.881], [5.504, 3.242, 10.267], [3.476, 2.903, 11.835], [7.236, 1.981, 5.736], [2.794, 10.474, 6.4], [9.833, 9.723, 6.147], [7.792, 6.409, 5.297], [10.147, 1.533, 11.482], [8.94, 2.596, 11.879], [3.943, 6.858, 6.508], [9.823, 1.105, 9.989], [7.516, 4.09, 8.92], [6.815, 7.278, 12.565], [2.828, 7.73, 5.694], [3.059, 2.506, 7.523], [2.815, 0.906, 7.752], [7.461, 10.251, 11.512], [9.25, 0.029, 19.502], [5.932, 2.361, 19.409], [5.14, 5.122, 16.08], [0.346, 4.92, 18.461], [0.827, 5.48, 22.918], [7.036, -0.068, 18.258], [9.602, 3.742, 17.255], [0.452, 1.129, 19.055], [2.578, 8.145, 21.813], [7.826, 5.481, 22.918], [0.465, 0.001, 17.327], [9.591, 8.139, 12.195], [7.827, 6.733, 21.334], [6.051, 8.202, 19.437], [9.576, 8.144, 21.816], [9.482, 5.459, 16.102], [7.824, 4.009, 21.53], [6.073, 2.893, 21.82], [0.825, 9.259, 21.53], [9.575, 4.333, 23.345], [7.828, 0.228, 22.924], [7.824, 1.482, 21.342], [3.559, 5.233, 13.987], [0.826, 0.228, 22.924], [6.081, 9.581, 23.345], [2.576, 4.331, 23.347], [4.009, 1.492, 19.14], [8.928, 1.692, 17.35], [7.829, 9.262, 21.526], [2.549, 8.033, 19.642], [8.126, 8.846, 19.22], [5.43, 5.323, 18.766], [6.071, 1.525, 23.296], [9.331, 8.748, 14.965], [2.574, 6.773, 23.285], [0.916, 6.676, 19.268], [6.076, 6.776, 23.287], [4.325, 5.481, 22.916], [2.261, 4.004, 18.065], [4.323, 4.008, 21.527], [9.574, 9.58, 23.348], [9.578, 1.523, 23.296], [7.907, 1.738, 19.087], [2.584, 2.81, 19.726], [5.654, 9.206, 17.341], [2.573, 1.521, 23.298], [9.938, 7.35, 16.153], [6.073, 4.335, 23.342], [3.666, 6.312, 15.648], [1.932, 9.721, 15.244], [0.926, 2.556, 17.527], [2.574, 2.89, 21.822], [0.826, 6.732, 21.332], [4.326, 6.733, 21.332], [2.578, 9.579, 23.343], [2.26, 2.701, 14.74], [9.578, 6.774, 23.29], [9.72, 7.805, 19.758], [0.878, 7.632, 17.522], [0.826, 1.481, 21.34], [3.998, 2.887, 17.571], [4.162, 7.701, 17.289], [9.574, 2.893, 21.821], [5.886, 3.841, 17.506], [4.323, 1.482, 21.34], [6.079, 8.145, 21.813], [2.718, 5.583, 19.205], [4.328, 0.228, 22.923], [4.331, 9.261, 21.529], [7.784, 3.765, 18.133], [4.357, 6.806, 19.242], [0.826, 4.008, 21.53], [7.917, 2.765, 14.112], [2.302, 0.329, 19.252], [8.434, 8.209, 17.406], [2.297, 5.09, 16.369], [5.771, 2.74, 12.989], [6.371, 2.865, 15.746], [8.412, 10.325, 16.238], [1.664, 8.649, 12.68], [9.987, 3.076, 15.316], [4.382, 3.299, 14.634], [0.824, 1.32, 15.475], [0.985, 4.619, 14.366], [2.28, 9.339, 17.638], [9.71, 4.656, 13.138], [3.399, 6.561, 12.223], [9.642, 2.657, 19.698], [3.161, 8.231, 9.92], [7.908, 9.014, 13.185], [4.285, 0.046, 17.669], [8.509, 0.804, 14.365]]}, "run_times": ["melt and quench of 2 cells with the learned potential PET-MAD, 64 runs (164 atoms): 2,638 to 8,267 s each on 4 vCPUs (AMD EPYC, Intel Xeon).", "r²SCAN relaxation, 128 runs (164 atoms): 107 to 719 s each on 16 vCPUs (AMD EPYC, Intel Xeon).", "HSE06 single point, 4 runs (164 atoms): 399 to 619 s each on 16 vCPUs (AMD EPYC, Intel Xeon)."]}